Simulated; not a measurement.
{"film": "amorphous In–Ga–Zn oxide (In:Ga:Zn = 2:1:2)", "defect": "one added H", "method": "Plane-wave PAW DFT in VASP 6.6.1, with the potentials In_d, Ga_d_GW, Zn, O and H, at 450 eV, in a periodic amorphous cell of about 72 metal atoms, made self-consistent at the one k-point (¼, ¼, ¼). Each run begins with a rough one in PBEsol, which in a charged cell gives a BRMIX warning, as it starts from neutral atoms. Every run is a single point at a structure that r²SCAN relaxed in our DFT code, in a cell that a learned potential had quenched. A defect's structure is a minimum from a search about one site. It needn't be the lowest there, nor its charge the stable one. The cell has one defect for about 100 O, and a uniform background cancels any charge. Its O are matched to the perfect film's by the least movement, which also names any vacant site, and a distance from the defect is from the nearest of that site and its H. r²SCAN and LAK are meta-GGAs, and HSE06 is a screened hybrid. A quadrupole coupling, as NMR sees it, is C_Q = eQV_zz/h, where V_zz is the largest principal value in size of the electric field gradient at the nucleus, with the atoms at rest and no spin. η is that tensor's asymmetry, from 0 to 1, and near 1 the sign of C_Q means little. Q is 2.85783 for ²H, −25.58 for ¹⁷O, 772 for ¹¹⁵In, 107 for ⁷¹Ga and 122 for ⁶⁷Zn, in mb (Pyykkö, Mol. Phys. 116, 1328, 2018), the last good to 8%. The cores are frozen, so their polarisation is left out. The atoms described are any H, any hydroxyl's O, the nearest metal to any H on metal and, where electrons are trapped, the nearby metal or pair of metals whose spheres gain most s electrons in r²SCAN. Beside an H, those must also match the metals that hold the electrons in our DFT code. If that leaves no O or no metal, the most changed one is added, which is that within 4 Å whose 1s level the defect moves most, up or down. In, Ga and Zn count as bonded to O within 2.65, 2.35 and 2.5 Å, and to H within 2.45, 2.2 and 2.25, and H to O within 1.3.", "film's_making": "The film is modelled by 7 cubic, periodic and stoichiometric cells of 161 atoms, with no surface and no hydrogen of their own. A learned potential cooled each from a melt, at 10 K/ps from 1,900 to 700 K, at no pressure. 1 more of this film's cells was dropped for beginning to crystallise. r²SCAN relaxed the cells to zero pressure, though a cube keeps a shear stress of about 1 GPa, and aged them: it put a vacancy (neutral, and +2) or a proton at each O, or a hydride beside each metal atom, relaxed, undid that and relaxed again, and kept any form that was over 0.04 eV lower with no O–O or metal–metal bond. A wider search can still find lower ones. A sputtered or ALD film isn't made so, and its structure may differ.", "known_errors": "Against PySCF's r²SCAN with all electrons in 11 small molecules, the gradients at In, Ga and Zn were on average 10 to 12% too small with the usual potentials, and 2 to 4% with semicore ones, which free the next s and p shells. With either they were about 4% too small at O, and 3% too large at H. In four cells of amorphous InGaZnO₄, semicore potentials raised In's by 10%, Ga's by 9% and Zn's by 4%. No value here is corrected for that. In five defects' cells with the usual potentials, a cutoff of 600 eV or four k-points moved an element's in r²SCAN by under 1% on average. No larger cell was tried, and no second code has repeated a film.", "lab_check": "Against seven measured couplings of Zn, Ga and O in crystalline oxides and hydroxides, r²SCAN's median miss was 20%, which misses our bar of 15%, LAK's 20% and HSE06's 18%. r²SCAN's were 20 to 26% too small at three Ga, 43% at the one Zn, and up to 17% too large at three O. With semicore potentials, which we tried afterwards, its median miss was 18%. We found none at In or H, or in a film.", "series": "Quadrupole couplings: added H atoms in amorphous In–Ga–Zn oxide (In:Ga:Zn = 2:1:2)", "cell": {"name": "cell 7, site 105", "atoms_with_no_defect": "In28 Ga14 Zn28 O91", "side_Å": 12.69, "film's_density_g/cm³": 6.03}, "charge": "−1", "hydrogen_is": "H on metal", "atoms_within_4_Å_of_the_defect_or_described_below,_by_their_numbers_in_this_cell,_xyz_in_Å": "H 161: 0.00 0.00 0.00; In 27: 0.04 0.67 1.68; Zn 59: -0.46 1.12 -1.46; O 128: -2.00 -0.35 -1.51; O 76: 1.30 1.75 -1.43; Ga 38: -2.70 0.44 0.06; O 153: -2.09 0.19 1.78; Zn 42: -0.99 -2.00 -1.72; O 81: -1.94 2.13 -0.45; O 152: 0.01 -2.94 -0.45; O 78: 1.86 1.70 1.61; O 98: 1.03 -0.65 3.01; In 9: -0.15 -3.24 1.55; Ga 33: 2.61 0.99 -2.43; In 11: 2.21 3.05 -0.04; O 105: 0.11 -1.85 -3.36; O 82: -0.80 2.03 -3.19; O 77: -0.59 2.11 3.19; O 126: 3.26 -0.79 -2.07", "about_this_form": ["This form came from a search for H on metal, which usually isn't the lowest at this charge: in r²SCAN a hydroxyl beside a metal–metal bond is often lower.", "The film doesn't go back once this defect is undone, so its changes include a lasting rearrangement."], "nuclei": [{"nucleus": "²H of atom 161", "is": "an H on metal", "neighbours_(and_how_many_O_each_metal_has)": "In at 1.81 Å (4 O), Zn at 1.90 Å (4 O); nearest O at 2.53 and 2.61 Å", "C_Q_MHz": {"r²SCAN": 0.048, "LAK": 0.051, "HSE06": 0.05}, "η": {"r²SCAN": 0.3, "LAK": 0.29, "HSE06": 0.34}}, {"nucleus": "¹⁷O of atom 82", "is": "the most changed O within 4 Å", "neighbours_(and_how_many_O_each_metal_has)": "Zn at 1.98 Å (4 O), Zn at 2.02 Å (5 O), In at 2.11 Å (6 O), In at 2.22 Å (6 O)", "from_the_defect_Å": 3.86, "in_the_perfect_film": "Zn at 1.90 Å (4 O), Zn at 2.12 Å (4 O), In at 2.16 Å (6 O), In at 2.19 Å (6 O)", "moved_from_there_Å": 0.31, "in_the_perfect_film_in_r²SCAN": {"C_Q_MHz": 4.26, "η": 0.44}, "C_Q_MHz": {"r²SCAN": 4.91, "LAK": 4.64, "HSE06": 5.12}, "η": {"r²SCAN": 0.45, "LAK": 0.47, "HSE06": 0.43}}, {"nucleus": "¹¹⁵In of atom 27", "is": "the nearest metal to an H on metal", "neighbours": "O at 2.09, 2.12, 2.18 and 2.18 Å; H at 1.81 Å; nearest metal Zn at 2.87 Å", "from_the_defect_Å": 1.81, "in_the_perfect_film": "O at 2.03, 2.10, 2.11, 2.22 and 2.24 Å; nearest metal Zn at 2.85 Å", "moved_from_there_Å": 0.33, "in_the_perfect_film_in_r²SCAN": {"C_Q_MHz": -304, "η": 0.08}, "C_Q_MHz": {"r²SCAN": 280, "LAK": 276, "HSE06": 294}, "η": {"r²SCAN": 0.57, "LAK": 0.57, "HSE06": 0.57}}], "other_atoms_within_4_Å": {"columns": "the atom (and its neighbours), its distance from the defect in Å, C_Q in MHz in the perfect film in r²SCAN, the same here in r²SCAN, LAK and HSE06, and η here in r²SCAN", "rows": ["Zn 59 (4 O and 1 H, was 4 O) 1.90 29.7 28.3 29.0 29.0 0.60", "O 128 (InGaZn2) 2.53 -1.76 2.26 2.09 2.42 0.89", "O 76 (InGaZn) 2.61 5.30 6.10 5.68 6.28 0.32", "Ga 38 (4 O) 2.74 33.0 23.0 22.9 23.8 0.32", "O 153 (In3Ga) 2.75 3.76 3.45 3.23 3.59 0.71", "Zn 42 (4 O) 2.82 18.8 21.6 22.1 22.2 0.91", "O 81 (InGaZn2) 2.91 2.22 -2.98 -2.81 -3.04 0.35", "O 152 (InZn2) 2.98 5.00 5.46 4.98 5.67 0.47", "O 78 (In3Zn) 2.99 4.80 4.40 4.07 4.65 0.27", "O 98 (InGaZn2) 3.24 -4.03 -3.92 -3.76 -4.09 0.44", "In 9 (4 O) 3.59 -296 -298 -296 -322 0.51", "Ga 33 (5 O) 3.70 -14.5 15.7 15.9 16.2 0.90", "In 11 (6 O) 3.76 86 98 98 104 0.47", "O 105 (In2Zn2, was In2Zn) 3.84 4.27 3.19 3.00 3.38 0.32", "O 77 (In3) 3.87 4.73 4.41 3.99 4.74 0.56", "O 126 (In2GaZn) 3.94 2.82 2.64 2.40 2.78 0.30"]}, "run_times": ["r²SCAN ground state, with core levels and field gradients, in VASP, 2 runs (161 to 162 atoms): 513 to 686 s each on 16 vCPUs (AMD EPYC).", "LAK ground state, with core levels and field gradients, in VASP (162 atoms): 916 s on 16 vCPUs (AMD EPYC).", "HSE06 ground state, with core levels and field gradients, in VASP (162 atoms): 2,784 s on 16 vCPUs (Intel Xeon)."]}